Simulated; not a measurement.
{"title": "A matched pair for the selective deposition of Mo: Mo(NtBu)₂(NMe₂)₂, with hexyne as the inhibitor, on Mo(110) and on Si₃N₄", "precursor": "Mo(NtBu)₂(NMe₂)₂ [bis(tert-butylimido)bis(dimethylamido)molybdenum]", "inhibitor": "hexyne [3-hexyne]", "co-reactant": "H₂ [hydrogen]", "series": ["Selective deposition: each precursor, after hexyne [3-hexyne], on two surfaces. The first is bare Mo(110), and the second is amorphous Si₃N₄ with 4.3 NH₂ and 4.3 NH per nm²", "Selective deposition: Mo(NtBu)₂(NMe₂)₂ [bis(tert-butylimido)bis(dimethylamido)molybdenum], after each inhibitor, on two surfaces. The first is bare Mo(110), and the second is amorphous Si₃N₄ with 4.3 NH₂ and 4.3 NH per nm²"], "method": "Plane-wave PAW DFT, on periodic slabs. Learned potentials quenched any glass and proposed the poses and paths, and r²SCAN+rVV10 refined the lowest, so it gives the structures, bond lengths and charges. The other functionals' energies are single points on those structures, with hybrids only where the slab has a gap. A lower pose or path may exist, and only a few sorts of first reaction were searched. On a layer those were up to three sorts at what is left of the surface, and one attack on the inhibitor.", "known_errors": "Such calculations failed our test of whether they predict a measured selectivity. A kinetic rule, which we fixed beforehand, turned their energies into a call of growth on one surface, on the other, or with no selectivity. It was right for 22 of 50 published cases (44%), where always saying “no selectivity” is right for 25. Of the 25 selective cases it got 6 and had 3 backwards, and it called 9 of the other 25 selective. Where all the functionals agreed it was right for 19 of 38. On 24 further cases it got 11, as does that same guess. This tests the slabs, the energies and that rule together, and says nothing of any one energy's accuracy. The simpler comparisons of rates that are given here weren't tested themselves, and neither they nor the methods' agreement should be read as a forecast of whether or where a film grows. Each surface is one small, ideal patch, which is taken to stay as it is. A rate is that of the most reactive site that was found, however scarce, so a face with few such sites can seem as reactive as one with many. Steps, grain boundaries, dirt, later reactions, the precursor's decomposition in the gas and the growth of nuclei are left out, so a ratio of first steps' rates isn't a film's selectivity. This method's transition states missed our check against measurements: r²SCAN+rVV10 put 18 of 19, mostly of small molecules on silicon and metals, lower against the gas than experiments do, and was off by 0.38 eV on average (76% of their mean size, or 3.7 decades in a rate at 250 °C), and rev-vdW-DF2 by 0.30 eV (59%). A second check judged r²SCAN+rVV10's mean errors by pass marks that we fixed beforehand. Its measurements are mostly of small molecules, and its desorptions mostly of weakly bound ones, near 200 K. The 55 free-energy barriers to desorption from metals were 22% off, mostly too high, which passes, but is no better than guessing one value for all (rev-vdW-DF2 was 30% off, mostly too low, and misses). Without Au and Ag r²SCAN+rVV10's error is 32%, which would miss. The 31 on bare oxides and graphite were 18% off, which passes (rev-vdW-DF2 was 29% off, and misses). The 20 prefactors of desorption were 1.5 decades off, mostly too high, which only just passes, but is no better than guessing one value for all. The 16 free-energy barriers to a first reaction on metals were 26% off, mostly too low, which misses (rev-vdW-DF2 was 26% off, mostly too low, and misses). The 14 free-energy barriers to a layer's decomposition on metals were 51% off, mostly too high, which misses, and is no better than guessing one value for all (rev-vdW-DF2 was 50% off, and misses). The worst was four times too high, in a perfect layer that left its fragments no free site, and 3 more layers gave no value. The 10 chances that a precursor reacts at a collision were 4.2 decades off, too high in 8, which misses, and is no better than guessing one value for all (rev-vdW-DF2 was 4.0 decades off, too high in 8, and misses). About half of those references are our estimates from the dose that saturates a face, whereas the calculation is for its best site. The 12 chances that H₂ or CH₄ reacts at a collision with a metal were 1.6 decades off, too high in 12, which passes (rev-vdW-DF2 was 1.0 decades off, too high in 10, and passes). The 43 full layers' densities were 27% off, which misses. On metals the outcome was right for 42 of 43 molecules that react on heating, and 18 of 27 that leave whole, which misses. Another 5 of its slowest cases hadn't ended. No rate was checked for a precursor of Mo, Ru or Hf, on a native oxide, or for any precursor on a layer. The Si₃N₄ slab isn't in its lowest form. The values here count from the slab as it was prepared, unless they say otherwise.", "definitions": "Energies are electronic ones, in eV, with no zero-point term. A binding energy, a top and a reaction energy count from the surface and the molecule apart, and are negative where they lie lower. A reaction's top is its highest saddle, or what stands in for one, and its products may lie higher still. Its barrier is that top above the whole molecule's bound state, as it's given. No barrier was searched between that state and the gas or a path's start, so the desorption barrier is taken as the binding's size. A reaction's values are those of the site where its path was followed, and its product may lie lower at another. A table of the fastest reaction's rates takes each method's own fastest at each temperature. But on a layer each reaction's way in from the gas was followed too, and gives the top where it's the harder step. A layer's loss counts from the intact layer, with any co-reactant apart. It's that of one of the better-held molecules, so a weaker one may go sooner, and the last ones later. A method that has no value for it is given r²SCAN+rVV10's in the fates. Those and the uptakes are a freshly dosed layer's, before any co-reactant. A star marks what is bound to the surface, and ·H a molecule or ligand that has taken up a hydrogen.", "rates": {"about": "Rates are by transition-state theory, from each named method's energies on r²SCAN+rVV10's structures, with a value for each temperature. The spread is the range of the methods' logarithms. rev-vdW-DF2 and optB88-vdW are close kin, so their agreement shows little. Gases are ideal, with their translation, rigid rotation, symmetry number and spin. Calculated vibrations are r²SCAN+rVV10's harmonic ones, of the whole molecule and of the surface's light atoms that it engages. A small imaginary one counts as real, and any under 50 cm⁻¹ is raised to that. Estimated vibrations come from a rule of ours, which turns a gas's rigid motions into soft vibrations and is fitted to calculated ones, so their prefactors are only typical ones. On 919 calculated states, most of them outside that fit, it misses the free energy's thermal part by 12% on average (about 13-fold in a rate at 280 °C), and by far more with bulky ligands, so it's shifted to match a like calculated state where there is one. For a bulky precursor that is bonded or reacting on an insulator's layer, that shift instead comes from fits of ours to how tightly its structure is held, made on about 4,000 calculated states. With each face left out in turn, they miss those states' thermal part by 5% on average (about threefold in a rate at 250 °C). They're less sure in the most crowded states, and at a top that is no saddle. On a conductor's layer the same fits are used, and are less sure, since they were made on insulators. They're corrected there by half of their mean miss on the clean face, for that precursor or else for others. Every site is taken to cover 0.2 nm², to match the calculated one, to ignore its neighbours and to trap each molecule that strikes it while it's empty. Desorption follows from that by detailed balance. “At once” marks a constant over kT/h, about 10¹³ s⁻¹, where this theory fails and no spread is given. A reaction's rate is how fast an unreacted site is converted for good, if that were its only reaction. A product can fall back until its by-product leaves, or until a further step uses it up, which is assumed to take a second. Only the time that a site spends unreacted is counted, so a rate can exceed that step's. A layer's group that leaves as a molecule counts as lost only once it's in the gas. An H atom that splits off an arriving molecule on a metal is assumed not to return. The rate includes the wait for a molecule, so it can't exceed the collisions, and methods that all reach that limit may still differ on the barrier. Tunnelling, other conformers and a weakly bound molecule's free gliding are left out, so the spread isn't the whole error. These are single steps on an ideal face, and not rates of growth.", "celsius": [150, 250, 350], "pressures_Pa": {"precursor": 10, "inhibitor": 100, "co-reactant": 100}}, "surfaces": {"Mo(110)": {"is": "bare Mo(110)", "work_function_eV": {"r²SCAN+rVV10": 4.75}}, "Si₃N₄": {"is": "amorphous Si₃N₄ with 4.3 NH₂ and 4.3 NH per nm²", "note": "This is one patch of 1.2 nm² of one glass, whose sites differ from each other and from other patches'. Its top has tetrahedra that share an edge, which may be unusually reactive.", "slab's_band_edges_from_the_vacuum_eV": {"r²SCAN+rVV10": {"highest_filled": -4.53, "lowest_empty": -0.76}, "HSE06-D3(BJ)": {"highest_filled": -5.15, "lowest_empty": -0.75}}}}, "precursor_on_the_clean_surfaces": {"Mo(110)": {"cell": "1.54 nm², 88 atoms before the gas, 3×3 k-points and 510 eV", "whole_molecule": {"held_by": "4 bonds between its N and the face's Mo and 4 bonds between its Mo and the face's Mo", "shortest_distances_Å": {"its N to the face's Mo": 1.97, "its Mo to the face's Mo": 2.65}, "its_most_stretched_bond": "Mo–N, by 18%", "bader_charge_of_the_bound_molecule_e": -1.7, "binding_energy_eV": {"r²SCAN+rVV10": -5.3, "rev-vdW-DF2": -4.66, "optB88-vdW": -4.65, "spread": "0.65 eV (12%)"}, "vibrations": "calculated", "desorption": {"log10_prefactor_per_second_at_250_C": 24.0, "log10_rate_constant_per_second": {"r²SCAN+rVV10": [-39.7, -27.5, -19.2], "rev-vdW-DF2": [-32.1, -21.3, -14.1], "optB88-vdW": [-31.9, -21.2, -14.0], "spread": [7.8, 6.3, 5.2]}}}, "fastest_reaction_by_r²SCAN+rVV10_at_250_C": {"equation": "Mo(NtBu)₂(NMe₂)₂ → Mo(NtBu)(NMe₂)₂* + NtBu*", "sort": "scission of its Mo–NtBu bond", "lengths_at_its_top_Å": {"Mo–N, parting": 3.67}, "bader_charge_of_the_gas's_atoms_at_its_end_e": -1.91, "reaction_energy_eV": {"r²SCAN+rVV10": -6.19, "rev-vdW-DF2": -5.48, "optB88-vdW": -5.5, "spread": "0.71 eV (11%)"}, "vibrations": "calculated", "log10_prefactor_per_second_at_250_C": 13.8}, "other_reactions": [{"equation": "Mo(NtBu)₂(NMe₂)₂ → Mo(NtBu)₂(NMe₂)* + NMe₂*", "doubts": ["Some of these results are doubtful; see the notes after them."], "r²SCAN+rVV10": {"reaction_energy_eV": -5.79}, "notes_on_the_results": {"doubts": ["Its reaction energy is that of a lower form of the product, to which no way was calculated."]}}, {"equation": "Mo(NtBu)₂(NMe₂)₂ → C₁₂H₂₉MoN₄* + H*, by C–H scission", "doubts": ["Some of these results are doubtful; see the notes after them."], "r²SCAN+rVV10": {"reaction_energy_eV": -6.25}, "notes_on_the_results": {"doubts": ["Another proposed path, which might be lower, came to nothing in DFT.", "Its reaction energy is that of a lower form of the product, to which no way was calculated."]}}]}, "Si₃N₄": {"cell": "2.33 nm², 210 atoms before the gas, 1×1 k-points and 510 eV", "whole_molecule": {"held_by": "no bond or hydrogen bond, going by distances", "shortest_distances_Å": {"its Mo to the face's H": 3.03}, "bader_charge_of_the_bound_molecule_e": -0.01, "binding_energy_eV": {"r²SCAN+rVV10": -1.11, "rev-vdW-DF2": -0.93, "optB88-vdW": -1.3, "HSE06-D3(BJ)": -1.22, "ωB97M-V": -1.21, "spread": "0.37 eV (33%)"}, "vibrations": "calculated", "desorption": {"log10_prefactor_per_second_at_250_C": 19.0, "log10_rate_constant_per_second": {"r²SCAN+rVV10": [7.0, 9.3, 10.9], "rev-vdW-DF2": [9.2, 11.1, 12.3], "optB88-vdW": [4.8, 7.5, 9.3], "HSE06-D3(BJ)": [5.7, 8.3, 10.0], "ωB97M-V": [5.8, 8.4, 10.0], "spread": [4.4, 3.6, 3.0]}}}, "fastest_reaction_by_r²SCAN+rVV10_at_250_C": {"equation": "N–H* + Mo(NtBu)₂(NMe₂)₂ → N–Mo(NtBu)₂(NMe₂)* + HNMe₂", "sort": "exchange of its NMe₂ with the face's N–H", "lengths_at_its_top_Å": {"N–H, parting": 1.27, "H–N, forming": 1.35, "Mo–N, forming": 2.37}, "reaction_energy_with_the_by_product_in_the_gas_eV": {"r²SCAN+rVV10": -0.75, "rev-vdW-DF2": -0.62, "optB88-vdW": -0.9, "HSE06-D3(BJ)": -1.0, "ωB97M-V": -0.89, "spread": "0.38 eV (51%)"}, "desorption_barrier_of_the_by_product_eV": "The products lie under 0.1 eV higher apart than where the path ended, which may be a strained state.", "vibrations": "calculated", "log10_prefactor_per_second_at_250_C": 10.0}, "other_reactions": [{"equation": "Mo(NtBu)₂(NMe₂)₂ → MoC₁₂H₃₀N₄*, with new covalent bonds, with further changes of bonds", "doubts": ["Some of these results are doubtful; see the notes after them."], "r²SCAN+rVV10": {"reaction_energy_eV": -1.83}, "notes_on_the_results": {"doubts": ["Bonds other than its own changed too, and the energies include that.", "Its reaction energy is that of a lower form of the product, to which no way was calculated."]}}, {"equation": "N–H* + Mo(NtBu)₂(NMe₂)₂ → N–Mo(NtBu)(NHtBu)(NMe₂)₂*", "r²SCAN+rVV10": {"reaction_energy_eV": -0.72}, "notes_on_the_results": {"doubts": ["At 250 °C its product mostly falls back.", "A path with a saddle 0.32 eV lower was passed over, for its poorer product or its other stages."]}}]}}, "inhibitor_on_the_clean_surfaces": {"Mo(110)": {"cell": "1.12 nm², 64 atoms before the gas, 3×3 k-points and 510 eV", "whole_molecule": {"held_by": "6 bonds between its C and the face's Mo", "shortest_distances_Å": {"its C to the face's Mo": 2.14}, "its_most_stretched_bond": "C–C, by 17%", "bader_charge_of_the_bound_molecule_e": -1.14, "binding_energy_eV": {"r²SCAN+rVV10": -4.51, "rev-vdW-DF2": -4.14, "optB88-vdW": -4.0, "spread": "0.51 eV (11%)"}, "vibrations": "calculated", "desorption": {"log10_prefactor_per_second_at_250_C": 18.9, "log10_rate_constant_per_second": {"r²SCAN+rVV10": [-34.8, -24.5, -17.6], "rev-vdW-DF2": [-30.3, -20.9, -14.5], "optB88-vdW": [-28.7, -19.6, -13.4], "spread": [6.1, 4.9, 4.2]}}}, "fastest_reaction_by_r²SCAN+rVV10_at_250_C": {"equation": "hexyne → C₆H₉* + H*, by C–H scission", "doubts": ["Some of these results are doubtful; see the notes after them."], "sort": "scission of one of its C–H bonds", "lengths_at_its_top_Å": {"C–H, parting": 1.64}, "bader_charge_of_the_gas's_atoms_at_its_end_e": -1.77, "reaction_energy_eV": {"r²SCAN+rVV10": -4.54, "rev-vdW-DF2": -4.16, "optB88-vdW": -4.0, "spread": "0.54 eV (12%)"}, "vibrations": "calculated", "log10_prefactor_per_second_at_250_C": 13.2, "notes_on_the_results": {"doubts": ["By r²SCAN+rVV10 at 250 °C its H could return within a second, so its rate holds only if that H is carried off.", "Its reaction energy is that of a lower form of the product, to which no way was calculated."]}}}, "Si₃N₄": {"cell": "1.16 nm², 105 atoms before the gas, 1×1 k-points and 510 eV", "whole_molecule": {"held_by": "no bond or hydrogen bond, going by distances", "shortest_distances_Å": {"its C to the face's H": 2.4}, "bader_charge_of_the_bound_molecule_e": 0.0, "binding_energy_eV": {"r²SCAN+rVV10": -0.74, "rev-vdW-DF2": -0.69, "optB88-vdW": -0.89, "HSE06-D3(BJ)": -0.83, "ωB97M-V": -0.82, "spread": "0.20 eV (27%)"}, "vibrations": "calculated", "desorption": {"log10_prefactor_per_second_at_250_C": 16.9, "log10_rate_constant_per_second": {"r²SCAN+rVV10": [9.3, 10.7, 11.7], "rev-vdW-DF2": [9.9, 11.2, 12.1], "optB88-vdW": [7.5, 9.3, 10.5], "HSE06-D3(BJ)": [8.3, 9.9, 11.0], "ωB97M-V": [8.4, 10.0, 11.1], "spread": [2.4, 1.9, 1.6]}}}, "fastest_reaction_by_r²SCAN+rVV10_at_250_C": {"equation": "N–H* + hexyne → N–(hexyne·H)*", "doubts": ["Some of these results are doubtful; see the notes after them."], "sort": "addition of the face's N–H across its C≡C bond", "lengths_at_its_top_Å": {"N–H, parting": 1.05, "H–C, forming": 1.93, "C–N, forming": 1.87}, "bader_charge_of_the_gas's_atoms_at_its_end_e": 0.39, "reaction_energy_eV": {"r²SCAN+rVV10": -1.73, "rev-vdW-DF2": -1.67, "optB88-vdW": -1.76, "HSE06-D3(BJ)": -1.84, "ωB97M-V": -1.67, "spread": "0.17 eV (10%)"}, "vibrations": "calculated", "log10_prefactor_per_second_at_250_C": 11.1, "notes_on_the_results": {"doubts": ["Its reaction energy is that of a lower form of the product, to which no way was calculated."]}}, "other_reactions": [{"equation": "hexyne → C₆H₁₀*, with new covalent bonds", "doubts": ["Some of these results are doubtful; see the notes after them."], "r²SCAN+rVV10": {"reaction_energy_eV": -1.77}, "notes_on_the_results": {"doubts": ["Bonds changed as its surface was relaxed, so that may differ from its description.", "Its reaction energy is that of a lower form of the product, to which no way was calculated."]}}]}}, "inhibitor_layers": {"Mo(110)": {"form": "a layer of C₆H₉ from hexyne, held by C–Mo bonds (hexyne → C₆H₉* + ½ H₂)", "molecules_in_the_cell": 5, "molecules_per_nm2": 3.3, "height_Å": 4.7, "bonds_to_the_face": {"C–Mo": {"for_each_molecule": 7.2, "mean_Å": 2.26}}, "share_of_the_face_hidden_from_above": 0.96, "widest_opening_from_above_Å": 0.9, "widest_opening_with_one_missing_Å": 2.6, "energy_of_adding_the_first_eV": {"r²SCAN+rVV10": -3.76, "rev-vdW-DF2": -3.53, "optB88-vdW": -3.39, "spread": "0.37 eV (10%)"}, "loss_by_H₂": {"equation": "C₆H₉* + H₂ → hexyne + H*", "doubts": ["Some of these results are doubtful; see the notes after them."], "note": "In r²SCAN+rVV10 its top is crossed far faster than this, and the rate is set by the escape of what leaves.", "reaction_energy_with_the_by_product_adsorbed_eV": {"r²SCAN+rVV10": -1.22, "rev-vdW-DF2": -1.0, "optB88-vdW": -1.0, "spread": "0.22 eV (18%)"}, "reaction_energy_with_the_by_product_in_the_gas_eV": {"r²SCAN+rVV10": 1.8, "rev-vdW-DF2": 1.67, "optB88-vdW": 1.59, "spread": "0.21 eV (12%)"}, "vibrations": "calculated", "log10_rate_per_molecule_per_second": {"r²SCAN+rVV10": [-17.2, -10.0, -5.6], "rev-vdW-DF2": [-13.1, -7.2, -4.3], "optB88-vdW": [-11.5, -6.4, -3.7], "spread": [5.7, 3.6, 1.9]}, "notes_on_the_results": {"doubts": ["Its path passes through a minimum at -1.17 eV in r²SCAN+rVV10, and its rate includes the wait there, with another state's vibrations standing in for that minimum's.", "One of its bonds parts where no saddle was located, so its saddle is that of another stage.", "Its saddle is very loose, or another motion's.", "The layer is crowded, in that its weakest molecule gains 1.1 eV less than a lone one in r²SCAN+rVV10. Any one molecule's loss can relieve that, so a fast loss may only thin the layer."]}}}, "Si₃N₄": {"no_layer": "No layer was built, since by r²SCAN+rVV10 the whole molecule leaves within a second even at 100 °C, and no reaction that was found would leave a lasting product within an hour at 1 kPa and up to 400 °C."}}, "precursor_on_a_full_layer": {"Mo(110)": {"cell": "1.54 nm², with 163 atoms in the slab and its layer, 2×2 k-points and a cutoff of 510 eV", "not_searched": ["No attack on the inhibitor was searched, since none of the usual sorts suits it and this precursor.", "The clean face's reaction Mo(NtBu)₂(NMe₂)₂ → C₁₂H₂₉MoN₄* + H*, by C–H scission wasn't searched here."], "whole_molecule": {"held_by": "no bond or hydrogen bond, going by distances", "shortest_distances_Å": {"its Mo to an inhibitor's H": 3.2}, "height_of_its_Mo_above_the_undisturbed_layer's_highest_heavy_atom_Å": 4.0, "bader_charge_of_the_bound_molecule_e": 0.01, "binding_energy_eV": {"r²SCAN+rVV10": -0.8, "rev-vdW-DF2": -0.65, "optB88-vdW": -0.99, "spread": "0.34 eV (42%)"}, "vibrations": "estimated", "desorption": {"log10_rate_constant_per_second": {"r²SCAN+rVV10": [11.5, "at once", "at once"], "rev-vdW-DF2": ["at once", "at once", "at once"], "optB88-vdW": [9.2, 11.3, 12.6]}}}}}, "precursor_on_a_layer_with_one_molecule_missing": {"Mo(110)": {"cell": "1.54 nm², with 148 atoms in the slab and its layer, 2×2 k-points and a cutoff of 510 eV", "not_searched": ["No attack on the inhibitor was searched, since none of the usual sorts suits it and this precursor.", "The clean face's reaction Mo(NtBu)₂(NMe₂)₂ → C₁₂H₂₉MoN₄* + H*, by C–H scission wasn't searched here."], "whole_molecule": {"held_by": "no bond or hydrogen bond, going by distances", "shortest_distances_Å": {"its H to the face's Mo": 2.67}, "height_of_its_Mo_above_the_undisturbed_layer's_highest_heavy_atom_Å": 2.4, "bader_charge_of_the_bound_molecule_e": -0.02, "binding_energy_eV": {"r²SCAN+rVV10": -0.94, "rev-vdW-DF2": -0.79, "optB88-vdW": -1.17, "spread": "0.38 eV (40%)"}, "vibrations": "estimated", "desorption": {"log10_prefactor_per_second_at_250_C": 19.7, "log10_rate_constant_per_second": {"r²SCAN+rVV10": [9.8, 11.7, 13.0], "rev-vdW-DF2": [11.7, "at once", "at once"], "optB88-vdW": [7.1, 9.6, 11.2], "spread": [4.6, null, null]}}}}}, "comparison": {"about": "These are calculated steps on ideal slabs, and no forecast of whether or where a film grows, even where the methods agree. A rule that we built on such steps called 22 of 50 published cases of selective deposition rightly (44%), where always saying “no selectivity” gets 25. What follows comes from the same states as the rates above. The precursor's uptake is how often an empty site gains it for at least a second. Where the bound molecule stays that long, every collision is assumed to count, less any that a calculated saddle before that state turns back. Otherwise it's the collisions times the chance of its likeliest reaction that leaves its central atom there. It has a range where a product can fall back or carry that atom off, or where the whole molecule, if it ignored its neighbours, would fill most sites but leaves within a second, as the further step that uses that state up takes a second or no time. Where r²SCAN+rVV10 has a by-product leave within that second, its calculated exit is the further step, and gives no range. By our own criterion the inhibitor stays where a lone molecule takes the layer's form within 100 s at 100 Pa, and then can't return to the gas within a second. A form that loses an H to a metal, or an acidic one to a bare metallic nitride's N or a metal's adsorbed O (whose hop to the metal is assumed), stays instead unless it's over 0.2 eV uphill in free energy, with that H adsorbed or gone as H₂ at 0.1 Pa, and always where we lack the H's energy. The layer is then taken to be complete, unless heat removes one of its molecules, or takes one over the top of a scission on a metal (other than a β hydrogen's), within a second, which may only thin it, and the precursor then has no rate. Nor has it where a form that wouldn't last crosses such a top, or loses one of two fragments other than H, sooner than it returns to the gas. Otherwise, where no form stays the surface is taken to be clean, though a few molecules may still break there, and where only another form does, whose layer wasn't calculated, the precursor has no rate. A layer is full by our own cut-off on what a further molecule gains, and a missing molecule's site is as it was before the inhibitor came. Further bonds, cross-links and reactions of a molecule's leftover ligands are left out, and only a few sorts of loss were searched. A form that has given off a by-product is assumed not to return, though on a hydroxylated oxide it might, by taking a neighbouring OH's proton.", "the_inhibitor's_fate": {"Mo(110)": {"note": "These leave out its decomposition, which has no calculated rate.", "r²SCAN+rVV10": ["stays unless it decomposes", "stays unless it decomposes", "stays unless it decomposes"], "rev-vdW-DF2": ["stays unless it decomposes", "stays unless it decomposes", "stays unless it decomposes"], "optB88-vdW": ["stays unless it decomposes", "stays unless it decomposes", "stays unless it decomposes"]}, "Si₃N₄": {"r²SCAN+rVV10": ["reacts too slowly to stay", "reacts too slowly to stay", "reacts too slowly to stay"], "rev-vdW-DF2": ["reacts too slowly to stay", "reacts too slowly to stay", "reacts too slowly to stay"], "optB88-vdW": ["reacts too slowly to stay", "reacts too slowly to stay", "reacts too slowly to stay"], "HSE06-D3(BJ)": ["reacts too slowly to stay", "reacts too slowly to stay", "reacts too slowly to stay"], "ωB97M-V": ["reacts too slowly to stay", "reacts too slowly to stay", "reacts too slowly to stay"]}}, "log10_of_the_precursor's_uptake_on_Mo(110)_over_that_on_Si₃N₄": {"without the inhibitor": {"r²SCAN+rVV10": [4.6, 5.5, 6.0], "rev-vdW-DF2": [6.9, 7.3, 7.6], "optB88-vdW": [2.8, 4.0, 4.8], "spread": [4.1, 3.3, 2.8]}}, "at_250_C": {"the inhibitor": "By r²SCAN+rVV10, on Mo(110) the inhibitor stays unless it decomposes, and on Si₃N₄ it reacts too slowly to stay. On Mo(110) one more molecule would still lower the free energy, by about 0.7 eV, so a real layer may be denser, and may block better. On Mo(110) no rate is given for the layer's loss by heat. The film's own surface is like Mo(110), so in this model further doses of the inhibitor would fare on the film as they do there.", "without the inhibitor": "By r²SCAN+rVV10, on Mo(110) the precursor binds by 5.3 eV and stays, and is assumed to be taken up at every collision, which is an upper limit, as any barrier on its way in is left out. On Si₃N₄ the precursor is taken up by reacting (N–H* + Mo(NtBu)₂(NMe₂)₂ → N–Mo(NtBu)₂(NMe₂)* + HNMe₂), at about 10^-1 s⁻¹. Its calculated uptake is at least tenfold faster on Mo(110) by all 3 methods. It's over 1 s⁻¹ on both by optB88-vdW."}}, "run_times": {"about": "Measured hours of all the calculations that this pair draws on, most of which other records share. A card is a GPU.", "programs": ["dft", "dft", "PET-MAD-S 1.6.0", "dft-python", "simple-dftd3 1.7"], "r²SCAN+rVV10": {"core_hours": 2504.58, "card_hours": 0.36}, "rev-vdW-DF2": {"core_hours": 215.2}, "optB88-vdW": {"core_hours": 203.76}, "HSE06-D3(BJ)": {"core_hours": 3.05, "card_hours": 0.12}, "ωB97M-V": {"core_hours": 1.82, "card_hours": 0.36}, "searches, and other runs": {"core_hours": 615.84, "card_hours": 0.22}}}